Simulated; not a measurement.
{"property": "core-level binding energies and their shifts (XPS)", "surface": "amorphous Al₂O₃ with 7.2 OH per nm²", "series": ["Core levels after adsorption of the compounds MCp2 on amorphous Al₂O₃ with 7.2 OH per nm², changing the central atom M", "Core levels after adsorption of MgCp2 on hydroxylated amorphous oxides, changing the oxide"], "slab": "The slab was cut from a glass that the learned potential PET-MAD-S 1.6 quenched from the melt, and that r²SCAN+rVV10 relaxed to zero stress. Its lower part is held, and carries three split water molecules. That potential placed the water, and annealed the slab, and r²SCAN+rVV10 then chose among several forms. Here its cell has 36 Al, 61 O, 24 H, Mg and 10 C in all, on 1.11 nm², which makes 0.90 of the added species per nm². This is one patch of 1.1 nm² of one glass, whose sites differ from each other and from other patches'. The clean face is metastable, as a rearranged form of a slab of 111 atoms lies about 1.0 eV lower in r²SCAN+rVV10.", "definition": "A binding energy is the energy that takes one electron out of that atom's core shell, with the other electrons relaxed and the nuclei held, as in the main line of an X-ray photoelectron spectrum (XPS). It counts from the clean face's vacuum level, with the substrate's own lines held where they are on the clean face, as spectra are aligned in practice. A measured spectrum counts from the sample's Fermi level, and so lies several eV lower, so it's the distances between the lines here, the substrate's included, that compare with one. A shift is this line less the other, so that a positive one is a higher binding energy. Its initial-state part is the change in the depth of the shell's Kohn–Sham level without a hole, and its final-state part is the rest, which is negative where the hole is better screened. Satellites, multiplets and vibrations are left out.", "method": "Plane-wave PAW DFT in VASP 6.6.1, in r²SCAN, HSE06 and PBEsol, all on that one structure, with a cutoff of 450 eV, real-space projectors, Gaussian smearing of 0.05 eV, the Γ point, and the Coulomb kernel cut off across the vacuum. The PAW files are Al_GW, O, H, Mg_GW and C. Each energy is the difference of two self-consistent total energies, with and without the hole (ΔSCF). The hole is spherical and has no spin, and the rest of the core is frozen. The runs have no spin. The electron leaves the slab. Our own classical correction turns the thin slab, with a hole in every cell, into a thick solid with one hole. It treats the hole as a charge in a layered dielectric (after Komsa and Pasquarello, Phys. Rev. Lett. 110, 095505, 2013), whose permittivity is the slab's own answer to a field in r²SCAN. With a hole the bands' fillings are held, with few or no empty bands, so VASP's warnings of too few bands and of their order are expected. The energy is minimised until a step gains under 3 meV, or for at most 16 steps (twice, if those still gain over 30), in PBEsol from the ground state's orbitals, and then in each other functional from the last one's. That aims at the state which grows out of the ground state, though where the hole pulls an empty level down, electrons can drift into it. Charges are Bader's, from critic2, and count the hole's own. They're only a rough guide to a shift, since a hole makes its atom's basin swell, and the border between two atoms of one element moves easily. So a species' gain of Bader electrons overstates what the hole draws from the slab, most of all where its atom is bonded to the surface. A bond here is a distance within about 0.4 Å of the sum of two covalent radii.", "scale": "The calculation gives only differences, so each functional is made to match one measured line of each element, which no shift depends on: Mg 2p3/2 at 49.5 eV from the Fermi level in magnesium (as given by the X-Ray Data Booklet), with HSE06 made to match r²SCAN on MgCp2 gas instead; C 1s at 290.84 eV in CH4 gas (as given by Wang and Chong, 2025); O 1s at 539.9 eV in H2O gas (as given by Ozaki et al., 2016); Al 2p3/2 at 72.7 eV from the Fermi level in aluminium (as given by Preobrajenski et al., 2021), with HSE06 made to match r²SCAN on AlCl3 gas instead. ", "known_errors": "Our lab check was on OH, water and small molecules on oxides, half of them on TiO₂. r²SCAN missed 14 measured shifts between two lines of one element in one sample by 0.30 eV on average, or 11% of their mean size (HSE06 by 0.31 eV and PBEsol by 0.29 eV), and by 1.1 at most, and had the right sign in 14 of the 14 of 0.2 eV or more. It missed 4 distances between lines of unlike elements by 0.34 eV on average, or 0.16% (HSE06 by 0.26 eV and PBEsol by 0.53 eV), and by 0.5 at most. That met our own marks. It had no case like this one, with such a species on this sort of substrate, so these values' errors may be larger. The scale of Mg and Al is set in a metallic crystal, and carries over to other materials less well. On such scales r²SCAN's binding energies of gases were off from measurements by -0.1 to +0.1 eV for Sn, -1.2 to -0.3 eV for Ti, -1.1 to -0.3 eV for Cr, +0.3 to +0.4 eV for Fe and +0.2 to +0.9 eV for Co (at most 0.3%), and no other element was tested. A distance between such a line and another element's has that error too, and shifts between like compounds should be surer. On the molecules by which we chose the PAW files, r²SCAN's shifts differed on average from those of all-electron PySCF, whose whole core relaxes, by 0.29 eV for Mg (12%; 4 molecules; 0.07 eV in the final-state part alone), 0.05 eV for C (1%; 10 molecules; 0.03 eV in the final-state part alone), 0.03 eV for O (2%; 8 molecules; 0.05 eV in the final-state part alone) and 0.15 eV for Al (6%; 6 molecules; 0.09 eV in the final-state part alone). In tests on a few insulators and semiconductors, a line moved by 0.03 eV on average and 0.16 at most with the holes twice as far apart, at the same coverage (21 holes, in PBEsol); by 0.03 eV on average and 0.10 at most with a thicker slab (9 holes, in PBEsol); by 0.01 eV on average and 0.08 at most with a finer k-mesh (15 holes, in PBEsol); by 0.03 eV on average and 0.13 at most with a cutoff of 600 eV and exact projectors (9 holes, in r²SCAN). Between our thin slabs of one compound, the distance of the substrate's own lines from each other varies by up to about 0.4 eV (0.7 in SrTiO₃). No shift of a surface species from a free molecule was checked against measurements, and such a one also has the error of the face's vacuum level. The lines are for this coverage, and include the field of the species in the other cells. In three PBEsol tests outside metals, a quarter of the coverage moved a line by 0.14 to 0.37 eV, or 14 to 27% of the species' change to the vacuum level. A line also depends on its structure: bonds 0.02 Å shorter moved one molecule's Hf 4f by 0.22 eV.", "doubts_on_the_structure": ["It counts as whole, but has 8 Mg–C bonds stretched by over 18%, and so has gone part of the way to a reaction."], "not_calculated": "The lines of 1 further sort of atom in or beside the species.", "substrate": {"about": "Its own lines are of a hole on one atom near the clean slab's middle, which is only 5 Å under its outermost atoms, moved by their initial-state shifts to the mean of that element's atoms there.", "binding_energy_eV": {"Al 2p3/2": {"r²SCAN": 79.2, "HSE06": 79.16, "PBEsol": 78.93}, "O 1s": {"r²SCAN": 536.03, "HSE06": 535.99, "PBEsol": 536.04}}, "standard_deviation_of_those_atoms'_levels_in_r²SCAN_eV": {"Al": 0.38, "O": 0.44}, "electronic_permittivity_in_the_slab's_middle_in_r²SCAN": 2.8, "change_of_the_vacuum_level_from_the_clean_face's_in_r²SCAN_eV": 0.85}, "lines": [{"line": "Mg 2p3/2", "atom": "Mg1", "which_is": "Mg in MgCp2, bonded to 2 C, and to 4 O of the surface", "atoms_like_it_with_itself": 1, "bond_lengths_ang": {"C": [2.29, 2.47], "surface O": [2.03, 2.19, 2.24, 2.27]}, "height_over_the_clean_face's_outermost_heavy_atom_ang": -0.5, "binding_energy_eV": {"r²SCAN": 55.49, "HSE06": 55.61, "PBEsol": 55.22}, "shifts": [{"from": "free MgCp2's Mg bonded to 10 C", "eV": {"r²SCAN": -1.17, "HSE06": -1.05, "PBEsol": -1.28}, "initial-state_part_in_r²SCAN_eV": -0.39, "final-state_part_in_r²SCAN_eV": -0.78}], "in_r²SCAN": {"bader_charge_without_and_with_the_hole_e": [1.69, 2.14], "species'_gain_of_bader_electrons_with_the_hole": 0.2, "correction_for_the_hole's_images_already_included_eV": 2.98}}, {"line": "C 1s", "atom": "C2", "which_is": "C in MgCp2, bonded to H and 2 C, and to Al of the surface", "atoms_like_it_with_itself": 1, "bond_lengths_ang": {"H": [1.09], "C": [1.45, 1.46], "surface Al": [2.08]}, "height_over_the_clean_face's_outermost_heavy_atom_ang": 0.3, "binding_energy_eV": {"r²SCAN": 288.35, "HSE06": 288.4, "PBEsol": 288.48}, "shifts": [{"from": "free MgCp2's C bonded to H, 2 C and Mg", "eV": {"r²SCAN": -1.62, "HSE06": -1.61, "PBEsol": -1.6}, "initial-state_part_in_r²SCAN_eV": -0.81, "final-state_part_in_r²SCAN_eV": -0.81}], "in_r²SCAN": {"bader_charge_without_and_with_the_hole_e": [-0.52, -1.38], "species'_gain_of_bader_electrons_with_the_hole": 0.15, "correction_for_the_hole's_images_already_included_eV": 3.05}}, {"line": "C 1s", "atom": "C3", "which_is": "C in MgCp2, bonded to H, 2 C and Mg", "atoms_like_it_with_itself": 2, "bond_lengths_ang": {"H": [1.08], "C": [1.41, 1.44], "Mg": [2.47]}, "height_over_the_clean_face's_outermost_heavy_atom_ang": 0.3, "binding_energy_eV": {"r²SCAN": 287.91, "HSE06": 287.97, "PBEsol": 288.02}, "shifts": [{"from": "free MgCp2's C bonded to H, 2 C and Mg", "eV": {"r²SCAN": -2.06, "HSE06": -2.04, "PBEsol": -2.06}, "initial-state_part_in_r²SCAN_eV": -1.05, "final-state_part_in_r²SCAN_eV": -1.01}], "in_r²SCAN": {"bader_charge_without_and_with_the_hole_e": [-0.27, -1.3], "species'_gain_of_bader_electrons_with_the_hole": 0.11, "range_of_the_like_atoms'_initial-state_shifts_from_this_one_eV": [0.0, 0.08], "correction_for_the_hole's_images_already_included_eV": 3.08}}, {"line": "C 1s", "atom": "C4", "which_is": "C in MgCp2, bonded to H and 2 C", "atoms_like_it_with_itself": 4, "bond_lengths_ang": {"H": [1.08], "C": [1.38, 1.43]}, "height_over_the_clean_face's_outermost_heavy_atom_ang": 1.8, "binding_energy_eV": {"r²SCAN": 288.35, "HSE06": 288.42, "PBEsol": 288.42}, "shifts": [{"from": "free MgCp2's C bonded to H, 2 C and Mg", "eV": {"r²SCAN": -1.62, "HSE06": -1.59, "PBEsol": -1.66}, "initial-state_part_in_r²SCAN_eV": -0.71, "final-state_part_in_r²SCAN_eV": -0.91}], "in_r²SCAN": {"bader_charge_without_and_with_the_hole_e": [-0.11, -1.25], "species'_gain_of_bader_electrons_with_the_hole": 0.13, "range_of_the_like_atoms'_initial-state_shifts_from_this_one_eV": [-0.02, 0.18], "correction_for_the_hole's_images_already_included_eV": 3.12}}, {"line": "C 1s", "atom": "C5", "which_is": "C in MgCp2, bonded to H and 2 C", "atoms_like_it_with_itself": 3, "bond_lengths_ang": {"H": [1.08], "C": [1.41, 1.41]}, "height_over_the_clean_face's_outermost_heavy_atom_ang": 0.8, "binding_energy_eV": {"r²SCAN": 287.85, "HSE06": 287.9, "PBEsol": 287.94}, "shifts": [{"from": "free MgCp2's C bonded to H, 2 C and Mg", "eV": {"r²SCAN": -2.12, "HSE06": -2.11, "PBEsol": -2.14}, "initial-state_part_in_r²SCAN_eV": -1.17, "final-state_part_in_r²SCAN_eV": -0.95}], "in_r²SCAN": {"bader_charge_without_and_with_the_hole_e": [0.01, -1.24], "species'_gain_of_bader_electrons_with_the_hole": 0.11, "range_of_the_like_atoms'_initial-state_shifts_from_this_one_eV": [-0.12, 0.02], "correction_for_the_hole's_images_already_included_eV": 3.1}}, {"line": "O 1s", "atom": "O6", "which_is": "surface O bonded to 3 Al, and to Mg of the species", "atoms_like_it_with_itself": 2, "bond_lengths_ang": {"Al": [1.78, 1.83, 2.02], "species Mg": [2.27]}, "height_over_the_clean_face's_outermost_heavy_atom_ang": -2.6, "binding_energy_eV": {"r²SCAN": 535.85, "HSE06": 535.81, "PBEsol": 535.89}, "shifts": [{"from": "the substrate's own line", "eV": {"r²SCAN": -0.18, "HSE06": -0.19, "PBEsol": -0.15}, "initial-state_part_in_r²SCAN_eV": -0.12, "final-state_part_in_r²SCAN_eV": -0.06}], "in_r²SCAN": {"bader_charge_without_and_with_the_hole_e": [-1.67, -0.96], "range_of_the_like_atoms'_initial-state_shifts_from_this_one_eV": [0.0, 0.1], "correction_for_the_hole's_images_already_included_eV": 2.81}}, {"line": "Al 2p3/2", "atom": "Al7", "which_is": "surface Al bonded to 4 O, and to C of the species", "atoms_like_it_with_itself": 1, "bond_lengths_ang": {"O": [1.87, 1.88, 1.93, 1.96], "species C": [2.08]}, "height_over_the_clean_face's_outermost_heavy_atom_ang": -1.6, "binding_energy_eV": {"r²SCAN": 79.32, "HSE06": 79.27, "PBEsol": 79.08}, "shifts": [{"from": "the substrate's own line", "eV": {"r²SCAN": 0.12, "HSE06": 0.11, "PBEsol": 0.14}, "initial-state_part_in_r²SCAN_eV": 0.4, "final-state_part_in_r²SCAN_eV": -0.28}], "in_r²SCAN": {"bader_charge_without_and_with_the_hole_e": [2.47, 2.72], "correction_for_the_hole's_images_already_included_eV": 2.9}}, {"line": "O 1s", "atom": "O8", "which_is": "surface O bonded to H and 2 Al, and to Mg of the species", "atoms_like_it_with_itself": 1, "bond_lengths_ang": {"H": [0.99], "Al": [1.88, 1.93], "species Mg": [2.19]}, "hydrogen_bonds": ["donated to O, 1.83 Å from the H"], "height_over_the_clean_face's_outermost_heavy_atom_ang": -1.3, "binding_energy_eV": {"r²SCAN": 537.36, "HSE06": 537.31, "PBEsol": 537.3}, "shifts": [{"from": "the substrate's own line", "eV": {"r²SCAN": 1.33, "HSE06": 1.31, "PBEsol": 1.26}, "initial-state_part_in_r²SCAN_eV": 0.94, "final-state_part_in_r²SCAN_eV": 0.39}], "in_r²SCAN": {"bader_charge_without_and_with_the_hole_e": [-1.56, -0.95], "correction_for_the_hole's_images_already_included_eV": 2.89}}, {"line": "O 1s", "atom": "O9", "which_is": "surface O bonded to H and Al, and to Mg of the species", "atoms_like_it_with_itself": 1, "bond_lengths_ang": {"H": [0.96], "Al": [1.74], "species Mg": [2.03]}, "height_over_the_clean_face's_outermost_heavy_atom_ang": -0.2, "binding_energy_eV": {"r²SCAN": 536.82, "HSE06": 536.77, "PBEsol": 536.77}, "shifts": [{"from": "the substrate's own line", "eV": {"r²SCAN": 0.79, "HSE06": 0.78, "PBEsol": 0.73}, "initial-state_part_in_r²SCAN_eV": 0.15, "final-state_part_in_r²SCAN_eV": 0.64}], "in_r²SCAN": {"bader_charge_without_and_with_the_hole_e": [-1.49, -0.9], "correction_for_the_hole's_images_already_included_eV": 2.97}}], "agreement_of_the_functionals": {"shifts_whose_sign_they_agree_on": 9, "shifts_whose_sign_they_disagree_on": 0, "their_mean_span": "0.06 eV, or 5% of the shifts' mean size"}, "clean_face's_top_atoms'_binding_energies_in_r²SCAN_eV": ["O bonded to H and 2 Al, 1.3 Å deep: 537.32", "O bonded to H and 2 Al, 2.4 Å deep: 537.54", "Al bonded to 5 O, 1.4 Å deep: 79.40", "Al bonded to 5 O, 3.2 Å deep: 79.84", "O bonded to H and Al, 0.0 Å deep: 536.31", "O bonded to H and Al, 0.5 Å deep: 537.19", "O bonded to H and 3 Al, 2.9 Å deep: 537.35", "Al bonded to 6 O, 2.8 Å deep: 79.67", "O bonded to 3 Al, 2.8 Å deep: 535.97", "O bonded to 3 Al, 2.8 Å deep: 536.76", "Al bonded to 4 O, 3.0 Å deep: 79.31", "O bonded to 2 Al, 2.5 Å deep: 535.84"], "structure": {"about": "In Å, with z along the outward normal. The atoms with lines are numbered, and the rest of the species and the slab's nearest atoms follow.", "cell_ang": [[10.363, 0.0, 0.0], [-0.074, 10.699, 0.0], [0.0, 0.0, 25.0]], "atoms": ["Mg1 0.00 0.00 0.00", "C2 -3.45 0.37 0.85", "C3 2.31 0.40 0.77", "C4 -2.05 1.41 2.35", "C5 2.69 -0.86 1.26", "O6 0.64 0.37 -2.14", "Al7 -2.79 0.54 -1.11", "O8 -1.23 1.63 -0.80", "O9 -0.03 -2.01 0.33", "C -3.96 1.69 1.14", "C -3.10 2.32 2.01", "C -2.27 0.22 1.69", "H -4.87 2.12 0.73", "H -3.22 3.31 2.42", "H -1.23 1.62 3.02", "H -1.72 -0.70 1.83", "H -4.15 -0.46 0.70", "C 1.07 -0.04 2.64", "C 1.93 -1.13 2.41", "C 1.30 0.93 1.64", "H 0.37 0.05 3.46", "H 1.99 -2.02 3.02", "H 3.42 -1.51 0.80", "H 2.84 0.95 0.00", "H 0.92 1.95 1.64", "H 0.67 -2.32 0.91", "H -1.42 2.49 -0.35", "Al -1.02 -2.59 -0.98", "Al 2.38 0.28 -2.46", "Al -0.30 1.92 -2.41", "O -4.22 -0.39 -1.88", "O -1.57 -0.89 -1.32", "O -3.72 2.06 -1.91", "Al -0.78 -0.74 -3.04", "H 2.99 2.92 0.55", "H -2.13 4.03 0.76", "O -6.71 1.50 -1.96", "H 1.29 -1.80 -2.21", "O -1.58 0.90 -3.33", "O 0.35 -2.15 -2.49", "O 1.13 2.92 -1.66", "O 3.15 3.58 -0.13", "Al -5.06 1.06 -2.48", "O 2.73 -1.36 -2.07", "H 0.93 3.33 -0.81", "O -1.37 3.55 -2.82", "O -1.60 4.27 0.00", "O 0.45 2.34 -4.14", "O 2.60 0.57 -4.21"]}, "run_times": ["the ground state of a slab in VASP, in PBEsol and then r²SCAN and then HSE06, with its answer to a field (132 atoms): 953 s on 16 vCPUs (AMD EPYC).", "a core hole of a slab in VASP, in PBEsol and then r²SCAN and then HSE06, 9 runs (132 atoms): 357 to 647 s each on 16 vCPUs (AMD EPYC, Intel Xeon)."]}